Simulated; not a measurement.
{"formula": "SmTbCF2", "space_group": "P3m1", "property": "refractive index and optical absorption", "method": {"name": "r²SCAN by independent particles, moved to HSE06's gap, without excitons, local fields, phonons or spin–orbit coupling", "program": "our DFT code", "known_error": "We have no test with 4f electrons held in the core, and in our tests on 54 other crystals with direct gaps over 1.2 eV, it missed the refractive index measured below the gap by 3% on average."}, "notes": ["The 4f electrons of Sm and Tb are held in the core, so every transition from or to them is missing, and the real crystal can absorb light below these onsets.", "The onsets share the error of HSE06's gap. In our tests on six semiconductors with 4f electrons in the core, HSE06's gap was narrower than the measured one, mostly an edge of absorption, by 0.35 eV on average and by up to 0.6.", "The remaining notes are on the crystal's structure and ground state.", "Sm and Tb are calculated as trivalent, with their 4f electrons held in the core, so those moments and levels are left out. Their PAW files are pslibrary's, regenerated with an added f projector that was set by agreement with VASP.", "The gap in r²SCAN is typically 20 to 30% too narrow, by our tests."], "values": {"refractive_index_at_long_wavelengths": 2.55, "electronic_permittivity": 6.51, "refractive_index_at_589_nm": 3.15, "refractive_index_at_589_nm_by_polarisation": {"across c": 3.35, "along c": 2.76}, "birefringence_at_long_wavelengths": 0.268, "birefringence_at_589_nm": 0.584, "abbe_number": null, "onset_of_direct_absorption_at_1_per_μm_eV": 1.88, "onset_above_band_gap_eV": 0.12, "onset_of_direct_absorption_at_10_per_μm_eV": 2.04, "direct_absorption_at_589_nm_per_μm": 12, "efficiency_of_an_ideal_solar_cell_0.5_μm_thick_by_direct_absorption_percent": 23.4}, "structure": {"cell": {"a": 3.729, "c": 6.397}, "sites": [["Sm", "1a", 0, 0, 0], ["Tb", "1b", "1/3", "2/3", 0.4328], ["C", "1c", "2/3", "1/3", 0.2175], ["F", "1a", 0, 0, 0.5948], ["F", "1b", "1/3", "2/3", 0.817]], "relaxed_in": "r²SCAN", "starting_structure": "a calculated one from the Open Quantum Materials Database"}, "ground_state": {"method": "r²SCAN", "program": "our DFT code", "energy_above_hull_meV_per_atom": 3, "magnetic_order_without_4f_moments": "none"}, "notes_on_the_results": {"notes": ["Every transition is moved up by 0.52 eV, which makes the least direct gap 1.88 eV, as in HSE06. The band gap in HSE06 is 1.77 eV, and without phonons nothing is absorbed between the two.", "The transition across r²SCAN's least direct gap, at M, is allowed: its Kane energy 2|p|²/m is 1.01 eV, as a mean over polarisations (1.5 across c and 0.00 along c).", "Some polarisation reaches 1 per μm at 1.88 eV, and at 2.08 eV all of them do, a spread of 0.20 eV. By axis, it is first reached at 1.88 eV across c and 2.08 eV along c.", "Up to 9 eV, the mean ε₂, smoothed by 0.1 eV, has 5 peaks, of which the lowest in energy and the most prominent are 5.3 at 2.5 eV, 5.6 at 3.8 eV, 4.0 at 5.2 eV and 7.6 at 7.5 eV.", "Light of 589 nm lies above the direct gap, so the index there is the real part of a complex one, which we haven't tested and which can change fast with the wavelength. The mean index doesn't rise from 656 nm to 486, where it is 3.27 and 2.72, so it has no Abbe number.", "Sunlight (AM1.5G) offers 20.5 mA/cm² above the band gap of 1.77 eV, of which a film 500 nm thick on a mirror, with no reflection at its front, absorbs 17.4 by direct transitions. With only the radiative loss of a perfect absorber with that gap, a film's efficiency would be 23.4%.", "The remaining notes are on the crystal's structure and ground state.", "Sm's empty 4f level may really lie below the conduction band, and narrow the gap. Tb's filled 4f level can really lie above the anions' bands, and narrow the gap greatly. Sm is really divalent in salts such as its diiodide, but is held trivalent here. So this crystal may really lie above a mixture that holds Sm²⁺."]}, "run_times": {"this_property": ["Our DFT code, HSE06 single point with band energies (5 atoms, 243 k-points, bands at 6 k-points): 92 s on 16 vCPUs (Intel Xeon).", "Our DFT code, r²SCAN single point with independent-particle optics (5 atoms, 243 k-points, 47 bands, k·p interpolation between the k-points): 24 s on 4 vCPUs (Intel Xeon).", "Our DFT code, r²SCAN single point with independent-particle optics (5 atoms, 243 k-points, 1 k-point for the optics, 18 empty bands): 11 s on 4 vCPUs (Intel Xeon).", "Together these used 27 vCPU-minutes."]}}